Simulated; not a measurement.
{"formula": "In5Bi3", "space_group": "I4/mcm", "property": "phonon spectrum", "method": {"name": "harmonic phonons by finite displacements in r²SCAN+rVV10", "program": "The DFT code for the forces and phonopy 4.13 for the interpolation, with our own scripts for the force constants and sums", "known_error": "In our tests on crystals that r²SCAN makes metals without moments, the entropy at 298 K was typically 2% from the measured one and at worst 13% too low (13 crystals), the highest optical frequency at Γ, without any longitudinal shift, typically 4% and at worst 14% (14), and the zone's boundary wasn't tested."}, "notes": ["The force constants are from frozen waves at 4 distinct wavevectors, on a superlattice that is at least 16 Å across. The softest waves were calculated again with more k-points.", "The electrons are smeared by 0.15 eV, which weakens any anomaly that comes from the Fermi surface.", "The sums over the modes are given whether or not the crystal survives to each temperature, and leave out anharmonicity, thermal expansion and the electrons' part.", "The k-points can move a metal's low modes far: in our tests a denser mesh raised one by half in one metal, and made a large imaginary one real in another.", "An instability that the Fermi surface causes between the calculated wavevectors could be missed, as could a weak one to a uniform strain.", "The Debye temperature is that of a Debye spectrum with the same mean frequency, and can lie far from the usual one, which rests on the sound waves.", "Wavevectors q are in the reciprocal axes of the conventional cell.", "The vibrations are calculated without spin–orbit coupling, which can shift them with such heavy atoms."], "caution": "Some of these results are doubtful; see the notes after them.", "structure": {"cell": {"a": 8.425, "c": 12.701}, "sites": [["In", "4c", 0, 0, 0], ["In", "16l", 0.1449, 0.6449, 0.1662], ["Bi", "4a", 0, 0, 0.25], ["Bi", "8h", 0.3455, 0.8455, 0]], "relaxed_in": "r²SCAN+rVV10", "starting_structure": "a calculated one from the Materials Project"}, "values": {"has_imaginary_modes": null, "highest_frequency_cm-1": 109, "optical_frequencies_at_gamma_cm-1": [16, 16, 17, 21, 21, 23, 30, 30, 35, 39, 40, 40, 42, 46, 46, 46, 53, 53, 53, 57, 59, 59, 61, 62, 63, 64, 69, 74, 74, 74, 74, 74, 78, 82, 82, 88, 92, 92, 97, 99, 100, 101, 101, 101, 105], "frequencies_at_zone_boundary_cm-1": {"q = (1/2, 1/2, 0)": [9, 10, 16, 19, 21, 23, 26, 30, 30, 31, 33, 33, 36, 39, 42, 42, 43, 46, 51, 52, 53, 58, 60, 63, 63, 64, 68, 70, 71, 74, 75, 77, 78, 81, 82, 83, 83, 89, 89, 90, 90, 92, 94, 94, 95, 100, 105, 106], "q = (1/2, 0, 1/2)": [17, 17, 20, 20, 21, 21, 29, 29, 35, 35, 37, 37, 40, 40, 44, 44, 47, 47, 50, 50, 55, 55, 56, 56, 59, 59, 62, 62, 64, 64, 74, 74, 78, 78, 85, 85, 85, 85, 90, 90, 91, 91, 92, 92, 97, 97, 108, 108], "q = (0, 0, 1)": [21, 21, 24, 24, 25, 26, 31, 31, 34, 34, 36, 36, 38, 38, 38, 43, 44, 44, 49, 49, 49, 56, 56, 57, 61, 62, 62, 68, 68, 73, 73, 77, 77, 78, 79, 82, 87, 87, 87, 89, 89, 90, 91, 97, 98, 98, 106, 109]}, "dispersion_cm-1": {"(ζ, 0, 0)": {"ζ = 0": [0, 0, 0, 16, 16, 17, 21, 21, 23, 30, 30, 35, 39, 40, 40, 43, 46, 46, 46, 53, 53, 53, 57, 59, 59, 61, 62, 63, 64, 69, 73, 73, 74, 74, 74, 78, 82, 82, 88, 92, 92, 97, 99, 100, 101, 101, 101, 105], "ζ = 1/2*": [6, 11, 18, 20, 21, 21, 26, 28, 33, 33, 36, 38, 41, 44, 44, 45, 45, 47, 47, 47, 50, 52, 56, 58, 60, 63, 63, 63, 67, 73, 73, 74, 77, 80, 83, 84, 86, 86, 87, 89, 92, 92, 93, 93, 96, 99, 106, 109], "ζ = 1": [21, 21, 24, 24, 25, 26, 31, 31, 34, 34, 36, 36, 38, 38, 38, 43, 44, 44, 49, 49, 49, 56, 56, 57, 61, 62, 62, 68, 68, 73, 73, 77, 77, 78, 79, 82, 87, 87, 87, 89, 89, 90, 91, 97, 98, 98, 106, 109]}, "(ζ, ζ, 0)": {"ζ = 0": [0, 0, 0, 16, 16, 17, 21, 21, 23, 30, 30, 35, 39, 40, 40, 43, 46, 46, 46, 53, 53, 53, 57, 59, 59, 61, 62, 63, 64, 69, 73, 73, 74, 74, 74, 78, 82, 82, 88, 92, 92, 97, 99, 100, 101, 101, 101, 105], "ζ = 1/4*": [4, 13, 16, 18, 21, 22, 25, 27, 28, 31, 33, 36, 37, 38, 40, 40, 45, 45, 45, 53, 56, 57, 57, 59, 61, 62, 62, 67, 69, 70, 71, 73, 77, 80, 80, 82, 85, 85, 87, 91, 92, 92, 95, 96, 97, 100, 105, 106], "ζ = 1/2": [9, 10, 16, 19, 21, 23, 26, 30, 30, 31, 33, 33, 36, 39, 42, 42, 43, 46, 51, 52, 53, 58, 60, 63, 63, 64, 68, 70, 71, 74, 75, 77, 78, 81, 82, 83, 83, 89, 89, 90, 90, 92, 94, 94, 95, 100, 105, 106]}, "(0, 0, ζ)": {"ζ = 0": [0, 0, 0, 16, 16, 17, 21, 21, 23, 30, 30, 35, 39, 40, 40, 43, 46, 46, 46, 53, 53, 53, 57, 59, 59, 61, 62, 63, 64, 69, 73, 73, 74, 74, 74, 78, 82, 82, 88, 92, 92, 97, 99, 100, 101, 101, 101, 105], "ζ = 1/2*": [16, 16, 18, 18, 25, 25, 30, 30, 31, 34, 34, 34, 40, 40, 42, 44, 44, 46, 48, 49, 54, 54, 54, 55, 60, 60, 62, 62, 66, 72, 72, 72, 76, 79, 79, 80, 80, 83, 89, 94, 94, 94, 95, 97, 98, 98, 103, 107], "ζ = 1": [21, 21, 24, 24, 25, 26, 31, 31, 34, 34, 36, 36, 38, 38, 38, 43, 44, 44, 49, 49, 49, 56, 56, 57, 61, 62, 62, 68, 68, 73, 73, 77, 77, 78, 79, 82, 87, 87, 87, 89, 89, 90, 91, 97, 98, 98, 106, 109]}}, "density_of_states": {"bin_width_cm-1": 10, "percent_of_modes": [1, 6, 10, 12, 11, 11, 11, 9, 12, 14, 4]}, "mean_frequency_cm-1": 60, "mean_frequency_by_element_cm-1": {"In": 64, "Bi": 52}, "debye_temperature_of_the_mean_frequency_K": 115, "widest_gap_cm-1": 0, "zero_point_energy_meV_per_atom": 11.1, "vibrational_free_energy_meV_per_atom": {"50 K": 7, "100 K": -6, "200 K": -50, "298 K": -106, "600 K": -322, "1000 K": -668}, "vibrational_entropy_J_per_K_mol_atoms": {"50 K": 18.0, "100 K": 32.9, "200 K": 49.5, "298 K": 59.4, "600 K": 76.7, "1000 K": 89.5}, "isochoric_heat_capacity_J_per_K_mol_atoms": {"50 K": 19.2, "100 K": 23.2, "200 K": 24.5, "298 K": 24.7, "600 K": 24.9, "1000 K": 24.9}, "isochoric_specific_heat_at_298_K_J_per_g_K": 0.165, "mean_on_site_force_constant_N_per_m": {"In": 33, "Bi": 41}, "rms_displacement_along_one_axis_at_298_K_Å": null, "rms_displacement_along_one_axis_at_0_K_Å": null, "rms_displacement_by_axis_at_298_K_Å": null}, "ground_state": {"method": "r²SCAN+rVV10", "program": "dft", "energy_above_hull_meV_per_atom": 54, "magnetic_order": "none"}, "notes_on_the_results": {"notes": ["No mode is imaginary at the wavevectors that were calculated. Between them the interpolation dips to 3i cm⁻¹ in a few modes, which is probably its own error. Calculated directly at q = (1/6, 1/6, 0), where it gave 3i, the lowest mode is 5 cm⁻¹.", "The mode of 9 cm⁻¹ at q = (1/2, 1/2, 0) is within the calculation's noise of zero, and so might be imaginary.", "The zone's boundary is listed only where a wave doubles the cell. The softest mode there has 63% of its kinetic energy on Bi and 37% on In. Bi moves furthest.", "The spectrum has no gap wider than 6 cm⁻¹.", "The displacements are unsettled and may be far off, and the sums at 50 to 200 K are less sure than the rest, since they rest on the longest waves, which the interpolation makes too soft.", "The dispersion's lines are in the reciprocal axes of the conventional cell, and run from Γ up to the wave that doubles the primitive cell. A point with * is interpolated, which is least sure for the lowest branches, and can make a real mode imaginary. Here the interpolation may well make the lowest modes too soft."]}, "run_times": {"this_property": ["r²SCAN+rVV10 single point, 53 runs: from 15 s (16 atoms, 6×6×6 k-mesh) to 13 min (96 atoms, 36 k-points) on 16 vCPUs, summing to 3.5 h.", "phonopy, phonon spectrum and thermal properties from given force constants (16 atoms): 1 s on 4 vCPUs (AMD EPYC).", "phonopy, phonon density of states from given force constants (16 atoms): 2 s on 4 vCPUs (AMD EPYC).", "phonopy, phonon dispersion from given force constants (16 atoms): 1 s on 4 vCPUs (AMD EPYC).", "Together these used 56 vCPU-hours."]}}